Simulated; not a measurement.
{"formula": "Rb4NaNp3O12", "space_group": "I4/mmm", "property": "Bader charges", "method": {"name": "r²SCAN+U (U = 1 eV on Np), with Bader's analysis of the density", "program": "our DFT code", "known_error": "In our tests on over 100 crystals, our DFT code's and VASP's mean charges of an element differed by 0.01 e in the median, and by about 0.3 e at most, in perchlorates, where our DFT code's match a calculation with all the electrons."}, "notes": ["Sites are numbered by element in the order of the structure's list, and are given only where an element's atoms differ by 0.05 e or more.", "A Bader charge is not an oxidation state: in a salt it's usually smaller, and in an alloy it also counts how the atoms share the space.", "Our own script averages the atoms' charges, and gives any maximum of the density on a bond between two like atoms of a non-metal or metalloid to those atoms.", "The values leave out spin–orbit coupling.", "The remaining notes are on the crystal's structure and ground state.", "The ground state's moments on neptunium are the spins alone, without the orbital moments that spin–orbit coupling brings. The real moments on neptunium, and their order, may be quite different, or they may vanish.", "With spin–orbit coupling a gap in r²SCAN+U is usually too narrow, so it needn't be nearer the real one than the gap without.", "r²SCAN+U can choose the wrong magnetic order, or give one to a crystal that really has none.", "With a U, an order of the f orbitals can distort a crystal far more than it really does."], "structure": {"cell": {"a": 8.668, "c": 8.65}, "sites": [["Rb", "8f", 0.25, 0.25, 0.25], ["Na", "2a", 0, 0, 0], ["Np", "2b", 0, 0, 0.5], ["Np", "4c", 0, 0.5, 0], ["O", "4d", 0, 0.5, 0.25], ["O", "4e", 0, 0, 0.2843], ["O", "8i", 0.2849, 0, 0], ["O", "8j", 0.2576, 0.5, 0]], "relaxed_in": "r²SCAN+U (U = 1 eV on Np)", "starting_structure": "a calculated one from the Alexandria database"}, "values": {"mean_charges_e": {"Rb": 0.86, "Na": 0.9, "Np": 2.86, "O": -1.08}, "charges_of_unlike_sites_e": {"Np1": 2.94, "Np2": 2.82, "O1": -1.16, "O2": -0.98, "O3": -1.04, "O4": -1.13}, "mean_basin_volumes_Å3": {"Rb": 23.0, "Na": 8.9, "Np": 13.8, "O": 15.2}}, "ground_state": {"method": "r²SCAN+U", "program": "our DFT code", "energy_above_hull_meV_per_atom": 0, "magnetic_order": "antiferromagnetic"}, "notes_on_the_results": {"notes": ["The remaining notes are on the crystal's structure and ground state.", "The crystal's relaxation began in space group Im-3m with 20 atoms in the primitive cell, and didn't keep that symmetry."]}, "run_times": {"this_property": ["Our DFT code, r²SCAN+U single point with Bader charges (20 atoms, 5×5×5 k-mesh, spin-polarised): 24 s on 16 vCPUs (AMD EPYC)."]}}